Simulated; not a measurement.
{"material": "amorphous Sc₀.₈Ga₀.₂O₁.₅ on InAlAs₂", "family": "amorphous insulators on silicon, germanium and other cubic channels", "design": {"channel": "InAlAs2", "host": "Sc", "guest": "Ga", "share": 0.2, "nitrogen": 0}, "what": "one periodic stack of amorphous Sc₀.₈Ga₀.₂O₁.₅ and InAlAs₂(001), with two interfaces", "formula": "Al24Ga12In24Sc48As40O102", "method": "A stack is periodic, with two abrupt interfaces on InAlAs₂(001), and has no native oxide, interlayer, hydrogen or fixed charge. Both of the channel's faces end in Al and In. The insulator has just enough extra anions to take the electrons of the faces' cut bonds. The channel is an unstrained, ordered cell of eight atoms, and not a random alloy. The insulator was melted and quenched between the faces by the learned potential PET-MAD, with every mass set to 25 u, under restraints that keep the channel whole, its back bonds free of anions, the anions apart and the film unpolarised. Then r²SCAN relaxed it for up to about eight steps at one k-point, with the channel's inner planes held, and lined up the two sides by the potentials at their atoms. The insulator's edges are medians over 6 cells of the glass alone, which PET-MAD quenched and r²SCAN relaxed. They are from PBE0 with 1/ε∞ of exact exchange, in one snapshot of PET-MAD's zero-point and 300 K vibrations. The channel's edges are HSE06's at r²SCAN's lattice, with the valence edge raised as spin–orbit coupling raises r²SCAN's. The code is our DFT code, but for the channel's lattice and spin–orbit shift and the glass's ε∞, which are VASP's.", "check_against_measurements": {"summary": "This method failed its check, against internal photoemission from one group on 12 channels and photoemission from seven groups on silicon. Between channels, a change in the insulator's conduction edge over the channel's valence edge was 0.68 eV off (root mean square), where 0.5 was allowed and predicting no change gives 0.70. A change of insulator was 0.69 eV off for electrons, against 0.64, and 0.87 for holes, against 0.92. Without silica, both were about twice as far off as predicting no change. Against internal photoemission, the conduction edges of insulators other than silica lay 0.5 eV too low on silicon, on average, and 0.5 eV too high on germanium. Barriers for holes were 0.7 eV too high on average, and Al₂O₃'s and HfO₂'s on silicon 0.9 to 2.3 eV too high. Nine of the alloy channels weren't compared, SiGe among them. The channel's gap, which the barrier for electrons subtracts, is unchecked, as are the density, the permittivity and the bonds.", "properties": {}}, "caveats": ["The potential feels no long-range field, and it sets where the ions near the interface end up, and so the interface's dipole. Melting eight pairs again in r²SCAN moved their mean barriers by up to 0.7 eV, and the standard errors leave that out.", "A stack has a gap if r²SCAN gives it over 0.3 eV at its one k-point. The others are averaged in, and the mean is unsound if they are the majority.", "By our own rule, a cell is partly crystallised if its cations' strongest Bragg peak is over half a perfect crystal's. Glassy ones have 0.15 to 0.4 of it, and some lie between.", "The hybrid's gaps of these glasses can miss those of real films by about 2 eV either way. Silica's is 9.9 eV against a measured 8.9 (Afanas'ev and Stesmans, 2000)."], "this_stack": {"electron_barrier_ev": 2.007, "hole_barrier_ev": 2.413, "r2scan_gap_at_one_k_point_ev": 1.715}, "mean_of_all_stacks": {"electron_barrier_ev": 1.588, "hole_barrier_ev": 2.828, "percent_with_a_gap": 100.0}, "partly_crystallised": false, "strongest_bragg_peak_of_the_cations": 0.249, "mean_atom_of_the_channel_faces": {"bonds_to_insulator_anions": 2.062, "bonds_to_insulator_cations": 0.375, "bonds_along_the_face": 0.0, "share_with_under_four_bonds": 0.0}, "largest_force_left_ev_angstrom": 0.104, "quench_ps": 14.4, "structure_from_learned_potential": {"lattice_angstrom": [[11.771, 0.0, 0.0], [0.0, 11.771, 0.0], [0.0, 0.0, 32.484]], "sites_fractional": [["Al", 0.0289, 0.9915, 0.4624], ["In", 0.2225, 0.2263, 0.4418], ["Al", 0.0374, 0.5315, 0.4525], ["In", 0.2717, 0.7535, 0.4553], ["Al", 0.4857, 0.9929, 0.4554], ["In", 0.704, 0.2196, 0.4575], ["Al", 0.517, 0.5236, 0.46], ["In", 0.7353, 0.7459, 0.4407], ["As", 0.1039, 0.3783, 0.4051], ["As", 0.3854, 0.1211, 0.4062], ["As", 0.1212, 0.8705, 0.41], ["As", 0.3944, 0.6231, 0.4089], ["As", 0.6004, 0.3721, 0.4116], ["As", 0.8783, 0.1143, 0.4176], ["As", 0.6031, 0.8839, 0.4045], ["As", 0.8906, 0.6226, 0.4072], ["Al", 0.9885, 0.244, 0.3644], ["In", 0.2467, 0.9955, 0.3618], ["Al", 0.0022, 0.7516, 0.363], ["In", 0.2522, 0.5009, 0.3632], ["Al", 0.4973, 0.2514, 0.3622], ["In", 0.7531, 0.0039, 0.3633], ["Al", 0.4985, 0.7488, 0.3615], ["In", 0.7465, 0.4927, 0.3645], ["As", 0.1142, 0.125, 0.3171], ["As", 0.3858, 0.375, 0.3171], ["As", 0.1142, 0.625, 0.3171], ["As", 0.3858, 0.875, 0.3171], ["As", 0.6142, 0.125, 0.3171], ["As", 0.8858, 0.375, 0.3171], ["As", 0.6142, 0.625, 0.3171], ["As", 0.8858, 0.875, 0.3171], ["Al", 0.0, 0.0, 0.2718], ["In", 0.25, 0.25, 0.2718], ["Al", 0.0, 0.5, 0.2718], ["In", 0.25, 0.75, 0.2718], ["Al", 0.5, 0.0, 0.2718], ["In", 0.75, 0.25, 0.2718], ["Al", 0.5, 0.5, 0.2718], ["In", 0.75, 0.75, 0.2718], ["As", 0.1142, 0.375, 0.2265], ["As", 0.3858, 0.125, 0.2265], ["As", 0.1142, 0.875, 0.2265], ["As", 0.3858, 0.625, 0.2265], ["As", 0.6142, 0.375, 0.2265], ["As", 0.8858, 0.125, 0.2265], ["As", 0.6142, 0.875, 0.2265], ["As", 0.8858, 0.625, 0.2265], ["Al", 0.0, 0.25, 0.1812], ["In", 0.25, 0.0, 0.1812], ["Al", 0.0, 0.75, 0.1812], ["In", 0.25, 0.5, 0.1812], ["Al", 0.5, 0.25, 0.1812], ["In", 0.75, 0.0, 0.1812], ["Al", 0.5, 0.75, 0.1812], ["In", 0.75, 0.5, 0.1812], ["As", 0.1142, 0.125, 0.1359], ["As", 0.3858, 0.375, 0.1359], ["As", 0.1142, 0.625, 0.1359], ["As", 0.3858, 0.875, 0.1359], ["As", 0.6142, 0.125, 0.1359], ["As", 0.8858, 0.375, 0.1359], ["As", 0.6142, 0.625, 0.1359], ["As", 0.8858, 0.875, 0.1359], ["Al", 0.9958, 0.9997, 0.0899], ["In", 0.2504, 0.2569, 0.0895], ["Al", 0.997, 0.5039, 0.0877], ["In", 0.2494, 0.7524, 0.0901], ["Al", 0.5013, 0.9999, 0.0907], ["In", 0.7484, 0.2546, 0.0875], ["Al", 0.4952, 0.5045, 0.0883], ["In", 0.7558, 0.748, 0.0882], ["As", 0.1256, 0.3925, 0.0435], ["As", 0.3964, 0.1321, 0.0455], ["As", 0.108, 0.8724, 0.0439], ["As", 0.3893, 0.6407, 0.0425], ["As", 0.6114, 0.3853, 0.0407], ["As", 0.8889, 0.1254, 0.0431], ["As", 0.6245, 0.8853, 0.0444], ["As", 0.8834, 0.6269, 0.036], ["Al", 0.0203, 0.2507, 0.0025], ["In", 0.2359, 0.0241, 0.0093], ["Al", 0.0214, 0.7382, 0.9906], ["In", 0.237, 0.5411, 0.9942], ["Al", 0.5228, 0.2372, 0.9957], ["In", 0.7401, 0.0211, 0.9948], ["Al", 0.5252, 0.7583, 0.9975], ["In", 0.7139, 0.5345, 0.9902], ["Sc", 0.9529, 0.1939, 0.5994], ["O", 0.557, 0.9635, 0.7337], ["Sc", 0.7233, 0.959, 0.7099], ["O", 0.01, 0.4855, 0.5021], ["O", 0.6981, 0.6086, 0.8358], ["O", 0.4918, 0.1264, 0.7945], ["Ga", 0.0956, 0.2074, 0.5218], ["O", 0.7544, 0.9367, 0.9371], ["Sc", 0.6136, 0.3969, 0.5423], ["O", 0.0674, 0.7466, 0.7539], ["O", 0.9691, 0.2795, 0.5423], ["Sc", 0.517, 0.8107, 0.7142], ["Sc", 0.4311, 0.6646, 0.9226], ["O", 0.541, 0.3156, 0.8748], ["O", 0.0396, 0.458, 0.7302], ["O", 0.296, 0.3928, 0.6606], ["O", 0.8597, 0.5951, 0.709], ["Sc", 0.7887, 0.2336, 0.7296], ["O", 0.2922, 0.8339, 0.7864], ["Sc", 0.1888, 0.3995, 0.6156], ["Sc", 0.9122, 0.7537, 0.7267], ["Ga", 0.2904, 0.1707, 0.717], ["Sc", 0.6569, 0.4638, 0.8794], ["Ga", 0.8052, 0.7292, 0.8312], ["Sc", 0.897, 0.7706, 0.5462], ["Ga", 0.0237, 0.6488, 0.6264], ["Sc", 0.3734, 0.9274, 0.9114], ["Sc", 0.5775, 0.2646, 0.8156], ["Sc", 0.9688, 0.0257, 0.7482], ["O", 0.2241, 0.9226, 0.5775], ["O", 0.0175, 0.2076, 0.8193], ["O", 0.576, 0.0863, 0.4841], ["Sc", 0.7602, 0.9917, 0.8157], ["O", 0.5289, 0.7764, 0.6515], ["O", 0.4682, 0.827, 0.9537], ["Sc", 0.4064, 0.398, 0.9074], ["O", 0.6473, 0.5706, 0.6541], ["O", 0.2513, 0.145, 0.6609], ["O", 0.7556, 0.4741, 0.9306], ["Sc", 0.0816, 0.1579, 0.6779], ["O", 0.1141, 0.8767, 0.8661], ["O", 0.0989, 0.1192, 0.4736], ["O", 0.6597, 0.5195, 0.7463], ["Sc", 0.6374, 0.1068, 0.6297], ["O", 0.8911, 0.9187, 0.707], ["Sc", 0.7836, 0.4917, 0.7883], ["O", 0.7027, 0.8549, 0.8505], ["Ga", 0.0793, 0.9527, 0.5595], ["O", 0.6279, 0.2814, 0.7529], ["Ga", 0.8591, 0.3515, 0.9256], ["O", 0.9483, 0.8965, 0.583], ["O", 0.5307, 0.0209, 0.9025], ["O", 0.3875, 0.8979, 0.4767], ["O", 0.8282, 0.5908, 0.5397], ["O", 0.0475, 0.3, 0.6346], ["O", 0.2428, 0.5464, 0.7561], ["O", 0.2769, 0.3911, 0.868], ["O", 0.1056, 0.0132, 0.7103], ["O", 0.1103, 0.5301, 0.6525], ["O", 0.1432, 0.626, 0.4667], ["O", 0.7597, 0.2483, 0.902], ["O", 0.3838, 0.0493, 0.5459], ["Sc", 0.353, 0.6814, 0.7565], ["Sc", 0.9058, 0.9173, 0.6429], ["Sc", 0.8396, 0.2539, 0.8422], ["O", 0.0784, 0.9672, 0.791], ["O", 0.2783, 0.7545, 0.9066], ["Sc", 0.9386, 0.4671, 0.6788], ["Sc", 0.5196, 0.4224, 0.7363], ["O", 0.9499, 0.3589, 0.8784], ["Sc", 0.4301, 0.6259, 0.5559], ["O", 0.5059, 0.5413, 0.8846], ["O", 0.747, 0.4118, 0.584], ["O", 0.7923, 0.0624, 0.7585], ["Sc", 0.296, 0.0859, 0.5995], ["O", 0.1248, 0.4177, 0.8075], ["O", 0.2594, 0.0074, 0.9451], ["O", 0.4872, 0.7909, 0.5618], ["O", 0.4287, 0.2503, 0.7095], ["O", 0.4512, 0.5722, 0.7076], ["Sc", 0.401, 0.9821, 0.7972], ["O", 0.9058, 0.6089, 0.7969], ["Sc", 0.2074, 0.8975, 0.7374], ["Sc", 0.9015, 0.9155, 0.905], ["O", 0.6017, 0.574, 0.558], ["Ga", 0.692, 0.6639, 0.5238], ["O", 0.7446, 0.7535, 0.5838], ["O", 0.3392, 0.9495, 0.852], ["O", 0.3459, 0.5236, 0.9438], ["O", 0.1675, 0.1724, 0.8815], ["O", 0.625, 0.6215, 0.4726], ["O", 0.9627, 0.1892, 0.7245], ["O", 0.9415, 0.3288, 0.9698], ["Sc", 0.0728, 0.5797, 0.7836], ["Sc", 0.3034, 0.4683, 0.8138], ["O", 0.9832, 0.0693, 0.6392], ["O", 0.3612, 0.6297, 0.8215], ["O", 0.8566, 0.8309, 0.787], ["O", 0.7836, 0.1917, 0.6105], ["O", 0.7023, 0.1487, 0.8321], ["Sc", 0.4143, 0.266, 0.6448], ["O", 0.8995, 0.5484, 0.625], ["Sc", 0.6176, 0.8795, 0.9039], ["Sc", 0.0218, 0.8147, 0.8154], ["Sc", 0.0669, 0.0521, 0.849], ["O", 0.7722, 0.7874, 0.5016], ["O", 0.8991, 0.0061, 0.8465], ["Sc", 0.7474, 0.5833, 0.6023], ["O", 0.2264, 0.2807, 0.5035], ["O", 0.7359, 0.3534, 0.5025], ["O", 0.511, 0.737, 0.7729], ["Sc", 0.1093, 0.3221, 0.8601], ["O", 0.6994, 0.7742, 0.7138], ["O", 0.0451, 0.6784, 0.5696], ["Sc", 0.3553, 0.8774, 0.5391], ["O", 0.1799, 0.2786, 0.7278], ["O", 0.9218, 0.7625, 0.8686], ["Sc", 0.5407, 0.138, 0.7343], ["O", 0.4494, 0.4033, 0.79], ["O", 0.4536, 0.1047, 0.6275], ["O", 0.2918, 0.7097, 0.5222], ["O", 0.0063, 0.0442, 0.9127], ["O", 0.3149, 0.043, 0.7478], ["Ga", 0.7303, 0.328, 0.6329], ["O", 0.4671, 0.2786, 0.9484], ["O", 0.7237, 0.9471, 0.6448], ["O", 0.9877, 0.8139, 0.9461], ["O", 0.8094, 0.3526, 0.6806], ["O", 0.8635, 0.3383, 0.7752], ["O", 0.1269, 0.6746, 0.8347], ["O", 0.4081, 0.5758, 0.6105], ["O", 0.1011, 0.1106, 0.5666], ["O", 0.1164, 0.6468, 0.9652], ["Sc", 0.1484, 0.5973, 0.5297], ["O", 0.5107, 0.2641, 0.5419], ["Ga", 0.5286, 0.1044, 0.5405], ["O", 0.302, 0.2682, 0.5906], ["Sc", 0.3459, 0.3466, 0.538], ["Ga", 0.4894, 0.6203, 0.6544], ["O", 0.1275, 0.1613, 0.9833], ["O", 0.7185, 0.3823, 0.8307], ["O", 0.59, 0.6506, 0.9682], ["Ga", 0.7045, 0.6186, 0.7049], ["O", 0.2387, 0.4761, 0.5585], ["O", 0.9793, 0.7656, 0.6596], ["Sc", 0.5997, 0.1827, 0.9127], ["Sc", 0.5311, 0.6713, 0.83], ["Ga", 0.1393, 0.1027, 0.931], ["O", 0.676, 0.1275, 0.6928], ["O", 0.6311, 0.1512, 0.975], ["Sc", 0.2, 0.4546, 0.7065], ["Sc", 0.2721, 0.7801, 0.8441], ["O", 0.3388, 0.7996, 0.7118], ["O", 0.4923, 0.7751, 0.8759], ["O", 0.579, 0.2964, 0.6355], ["Sc", 0.6132, 0.8529, 0.6029], ["O", 0.0197, 0.9094, 0.5072], ["Sc", 0.0349, 0.3075, 0.7663], ["Sc", 0.0947, 0.7368, 0.904], ["O", 0.4584, 0.4717, 0.5071], ["O", 0.6157, 0.0171, 0.5755], ["Sc", 0.875, 0.4225, 0.532]]}, "structure_after_r2scan": {"lattice_angstrom": [[11.771, 0.0, 0.0], [0.0, 11.771, 0.0], [0.0, 0.0, 32.484]], "sites_fractional": [["Al", 0.0304, 0.9887, 0.4633], ["In", 0.2223, 0.2241, 0.4438], ["Al", 0.0375, 0.5273, 0.4542], ["In", 0.2698, 0.749, 0.4567], ["Al", 0.4844, 0.9916, 0.4562], ["In", 0.7037, 0.2153, 0.4583], ["Al", 0.5167, 0.5158, 0.4594], ["In", 0.7376, 0.7456, 0.4414], ["As", 0.1052, 0.3759, 0.4061], ["As", 0.3847, 0.1214, 0.4073], ["As", 0.1218, 0.8678, 0.4108], ["As", 0.3941, 0.621, 0.4097], ["As", 0.6023, 0.3673, 0.4115], ["As", 0.8785, 0.1129, 0.4185], ["As", 0.603, 0.8815, 0.4057], ["As", 0.8927, 0.6223, 0.4081], ["Al", 0.9887, 0.2436, 0.3646], ["In", 0.2464, 0.9951, 0.3625], ["Al", 0.0027, 0.7514, 0.363], ["In", 0.2516, 0.4998, 0.3635], ["Al", 0.4963, 0.2497, 0.3621], ["In", 0.7522, 0.0029, 0.3638], ["Al", 0.4977, 0.7475, 0.362], ["In", 0.747, 0.4929, 0.365], ["As", 0.1142, 0.125, 0.3171], ["As", 0.3858, 0.375, 0.3171], ["As", 0.1142, 0.625, 0.3171], ["As", 0.3858, 0.875, 0.3171], ["As", 0.6142, 0.125, 0.3171], ["As", 0.8858, 0.375, 0.3171], ["As", 0.6142, 0.625, 0.3171], ["As", 0.8858, 0.875, 0.3171], ["Al", 0.0, 0.0, 0.2718], ["In", 0.25, 0.25, 0.2718], ["Al", 0.0, 0.5, 0.2718], ["In", 0.25, 0.75, 0.2718], ["Al", 0.5, 0.0, 0.2718], ["In", 0.75, 0.25, 0.2718], ["Al", 0.5, 0.5, 0.2718], ["In", 0.75, 0.75, 0.2718], ["As", 0.1142, 0.375, 0.2265], ["As", 0.3858, 0.125, 0.2265], ["As", 0.1142, 0.875, 0.2265], ["As", 0.3858, 0.625, 0.2265], ["As", 0.6142, 0.375, 0.2265], ["As", 0.8858, 0.125, 0.2265], ["As", 0.6142, 0.875, 0.2265], ["As", 0.8858, 0.625, 0.2265], ["Al", 0.0, 0.25, 0.1812], ["In", 0.25, 0.0, 0.1812], ["Al", 0.0, 0.75, 0.1812], ["In", 0.25, 0.5, 0.1812], ["Al", 0.5, 0.25, 0.1812], ["In", 0.75, 0.0, 0.1812], ["Al", 0.5, 0.75, 0.1812], ["In", 0.75, 0.5, 0.1812], ["As", 0.1142, 0.125, 0.1359], ["As", 0.3858, 0.375, 0.1359], ["As", 0.1142, 0.625, 0.1359], ["As", 0.3858, 0.875, 0.1359], ["As", 0.6142, 0.125, 0.1359], ["As", 0.8858, 0.375, 0.1359], ["As", 0.6142, 0.625, 0.1359], ["As", 0.8858, 0.875, 0.1359], ["Al", 0.9991, 0.9962, 0.0903], ["In", 0.2511, 0.2545, 0.0902], ["Al", 0.9977, 0.5016, 0.0873], ["In", 0.2499, 0.7515, 0.0904], ["Al", 0.5019, 0.9977, 0.0912], ["In", 0.7503, 0.2528, 0.088], ["Al", 0.497, 0.5018, 0.0888], ["In", 0.7569, 0.7457, 0.0884], ["As", 0.1243, 0.3847, 0.0437], ["As", 0.3939, 0.1279, 0.0466], ["As", 0.109, 0.8692, 0.0436], ["As", 0.3868, 0.6336, 0.0441], ["As", 0.6132, 0.3816, 0.042], ["As", 0.8903, 0.1214, 0.045], ["As", 0.6218, 0.8797, 0.0459], ["As", 0.8842, 0.6241, 0.0363], ["Al", 0.0186, 0.2426, 0.0028], ["In", 0.2376, 0.0192, 0.0082], ["Al", 0.0242, 0.7336, 0.9909], ["In", 0.2358, 0.5316, 0.9957], ["Al", 0.5243, 0.2307, 0.9992], ["In", 0.7434, 0.0137, 0.9983], ["Al", 0.5214, 0.7489, 0.0005], ["In", 0.7163, 0.527, 0.991], ["Sc", 0.9497, 0.1834, 0.6007], ["O", 0.5523, 0.9475, 0.7301], ["Sc", 0.7184, 0.9461, 0.71], ["O", 0.0097, 0.4787, 0.5035], ["O", 0.6917, 0.5947, 0.838], ["O", 0.5087, 0.0861, 0.7972], ["Ga", 0.0967, 0.2009, 0.5239], ["O", 0.7582, 0.9262, 0.9422], ["Sc", 0.6135, 0.3928, 0.5434], ["O", 0.0443, 0.7181, 0.7579], ["O", 0.9687, 0.2712, 0.5442], ["Sc", 0.5096, 0.7972, 0.7081], ["Sc", 0.4322, 0.6485, 0.9258], ["O", 0.5379, 0.294, 0.8769], ["O", 0.0327, 0.4458, 0.7338], ["O", 0.2966, 0.387, 0.6639], ["O", 0.8371, 0.5732, 0.7187], ["Sc", 0.7843, 0.215, 0.7312], ["O", 0.2702, 0.8134, 0.7857], ["Sc", 0.1874, 0.3896, 0.618], ["Sc", 0.8961, 0.7374, 0.7278], ["Ga", 0.2872, 0.1599, 0.7179], ["Sc", 0.6523, 0.4457, 0.8806], ["Ga", 0.811, 0.7022, 0.8355], ["Sc", 0.8973, 0.7607, 0.5493], ["Ga", 0.0205, 0.6334, 0.6292], ["Sc", 0.3746, 0.9095, 0.9113], ["Sc", 0.5805, 0.231, 0.8198], ["Sc", 0.9659, 0.0131, 0.7469], ["O", 0.2285, 0.9171, 0.5788], ["O", 0.0135, 0.1927, 0.821], ["O", 0.5751, 0.0855, 0.485], ["Sc", 0.7624, 0.9674, 0.8174], ["O", 0.531, 0.7747, 0.6463], ["O", 0.4627, 0.816, 0.9572], ["Sc", 0.4045, 0.3824, 0.9092], ["O", 0.6457, 0.558, 0.6549], ["O", 0.2507, 0.1373, 0.662], ["O", 0.7527, 0.4651, 0.9313], ["Sc", 0.078, 0.1497, 0.6779], ["O", 0.1217, 0.8632, 0.8649], ["O", 0.0989, 0.117, 0.4748], ["O", 0.6396, 0.5011, 0.7514], ["Sc", 0.6359, 0.1018, 0.6315], ["O", 0.8867, 0.9033, 0.708], ["Sc", 0.7772, 0.4729, 0.7886], ["O", 0.7204, 0.842, 0.8606], ["Ga", 0.084, 0.9459, 0.5602], ["O", 0.6229, 0.2587, 0.7574], ["Ga", 0.8567, 0.3415, 0.9277], ["O", 0.9573, 0.8862, 0.5849], ["O", 0.5311, 0.0068, 0.9077], ["O", 0.3864, 0.8958, 0.4774], ["O", 0.8306, 0.5823, 0.542], ["O", 0.0488, 0.2865, 0.6352], ["O", 0.2507, 0.5335, 0.7557], ["O", 0.2726, 0.3811, 0.8703], ["O", 0.1033, 0.0048, 0.7093], ["O", 0.1064, 0.5174, 0.6559], ["O", 0.1421, 0.6222, 0.4693], ["O", 0.756, 0.2394, 0.9049], ["O", 0.3874, 0.0446, 0.5476], ["Sc", 0.3511, 0.6779, 0.7571], ["Sc", 0.9023, 0.9024, 0.6436], ["Sc", 0.8403, 0.2435, 0.8439], ["O", 0.0773, 0.9534, 0.7885], ["O", 0.2826, 0.7387, 0.9067], ["Sc", 0.9253, 0.4599, 0.6845], ["Sc", 0.5156, 0.385, 0.7421], ["O", 0.9526, 0.3414, 0.8818], ["Sc", 0.4354, 0.6243, 0.5543], ["O", 0.5019, 0.5222, 0.8877], ["O", 0.7441, 0.4064, 0.5856], ["O", 0.7903, 0.0434, 0.7599], ["Sc", 0.2978, 0.0785, 0.6008], ["O", 0.1265, 0.3996, 0.8082], ["O", 0.2562, 0.9924, 0.9445], ["O", 0.4941, 0.7871, 0.5597], ["O", 0.4266, 0.2398, 0.7124], ["O", 0.4754, 0.6138, 0.7088], ["Sc", 0.4207, 0.9353, 0.7936], ["O", 0.9016, 0.576, 0.807], ["Sc", 0.2116, 0.9009, 0.7373], ["Sc", 0.895, 0.8986, 0.9043], ["O", 0.6067, 0.5725, 0.5583], ["Ga", 0.6977, 0.6461, 0.5206], ["O", 0.7606, 0.751, 0.5898], ["O", 0.3599, 0.9151, 0.8498], ["O", 0.3471, 0.5076, 0.9472], ["O", 0.1699, 0.1544, 0.881], ["O", 0.6293, 0.6106, 0.4705], ["O", 0.958, 0.1769, 0.7252], ["O", 0.9323, 0.3257, 0.9741], ["Sc", 0.0636, 0.5634, 0.7876], ["Sc", 0.3017, 0.4545, 0.815], ["O", 0.9749, 0.0593, 0.6409], ["O", 0.3679, 0.6161, 0.821], ["O", 0.8456, 0.8027, 0.7898], ["O", 0.781, 0.1883, 0.6127], ["O", 0.7144, 0.1276, 0.836], ["Sc", 0.4128, 0.2587, 0.6468], ["O", 0.894, 0.5352, 0.6296], ["Sc", 0.6205, 0.8659, 0.9106], ["Sc", 0.0193, 0.8039, 0.8152], ["Sc", 0.0684, 0.0361, 0.848], ["O", 0.772, 0.7771, 0.5038], ["O", 0.9094, 0.971, 0.8434], ["Sc", 0.7479, 0.5794, 0.604], ["O", 0.2287, 0.2735, 0.5062], ["O", 0.7355, 0.3462, 0.5043], ["O", 0.4957, 0.77, 0.7824], ["Sc", 0.1108, 0.3062, 0.8613], ["O", 0.6922, 0.7594, 0.715], ["O", 0.0429, 0.6638, 0.5729], ["Sc", 0.3584, 0.8732, 0.5396], ["O", 0.1744, 0.2648, 0.7289], ["O", 0.9298, 0.743, 0.871], ["Sc", 0.5318, 0.1149, 0.7362], ["O", 0.4404, 0.3729, 0.7937], ["O", 0.4543, 0.0981, 0.6295], ["O", 0.2932, 0.704, 0.524], ["O", 0.0006, 0.0318, 0.9103], ["O", 0.3263, 0.0326, 0.7476], ["Ga", 0.7276, 0.3242, 0.6347], ["O", 0.4696, 0.2684, 0.9516], ["O", 0.7233, 0.941, 0.6454], ["O", 0.9909, 0.8067, 0.946], ["O", 0.8028, 0.3409, 0.6839], ["O", 0.8588, 0.3208, 0.7772], ["O", 0.1255, 0.6563, 0.8371], ["O", 0.4129, 0.5662, 0.6086], ["O", 0.1025, 0.1036, 0.5686], ["O", 0.1177, 0.6389, 0.9668], ["Sc", 0.1481, 0.5896, 0.5319], ["O", 0.5104, 0.2611, 0.5452], ["Ga", 0.5304, 0.1025, 0.5414], ["O", 0.3028, 0.2625, 0.5932], ["Sc", 0.345, 0.3433, 0.5408], ["Ga", 0.4946, 0.6181, 0.6509], ["O", 0.1227, 0.1514, 0.9818], ["O", 0.7137, 0.3639, 0.8319], ["O", 0.5909, 0.6436, 0.9715], ["Ga", 0.6794, 0.6018, 0.7095], ["O", 0.2328, 0.4668, 0.5613], ["O", 0.9685, 0.7463, 0.6626], ["Sc", 0.5977, 0.1693, 0.9177], ["Sc", 0.5317, 0.6673, 0.8323], ["Ga", 0.1341, 0.0854, 0.93], ["O", 0.6715, 0.1154, 0.6953], ["O", 0.6326, 0.143, 0.9799], ["Sc", 0.192, 0.4418, 0.7087], ["Sc", 0.2695, 0.7617, 0.8441], ["O", 0.3354, 0.8003, 0.7124], ["O", 0.5064, 0.7557, 0.8821], ["O", 0.5776, 0.2893, 0.6396], ["Sc", 0.6216, 0.8505, 0.6004], ["O", 0.0248, 0.9064, 0.508], ["Sc", 0.0306, 0.2923, 0.7681], ["Sc", 0.0944, 0.7242, 0.9038], ["O", 0.4602, 0.4694, 0.508], ["O", 0.6194, 0.0161, 0.5758], ["Sc", 0.8757, 0.4131, 0.5335]]}, "definitions": "The barrier for holes is the channel's valence edge less the insulator's, and that for electrons is the insulator's conduction edge less the channel's. By our own rule, the glass's valence edge passes over one filled level for every 20 anions, which in oxides usually puts it 0.2 to 0.7 eV under the highest, and with nitrogen can put it further. Its conduction edge passes over up to as many empty levels that are spread over fewer than ten atoms.", "run_times": ["r²SCAN and HSE06 on the channel's crystal in our DFT code (8 atoms): 322 s on 16 vCPUs (Intel Xeon).", "melt, quench and vibrations of the glass with PET-MAD, 6 runs (110 atoms): 1,062 to 2,281 s each on 4 vCPUs (AMD EPYC, Intel Xeon).", "r²SCAN relaxation of the glass in our DFT code, 6 runs (110 atoms): 134 to 514 s each on 16 vCPUs (AMD EPYC, Intel Xeon).", "levels of the glass in our DFT code, once with HSE06 and twice with dielectric-dependent PBE0, 6 runs (110 atoms): 284 to 524 s each on 16 vCPUs (AMD EPYC, Intel Xeon).", "melt and quench of the insulator on the channel with PET-MAD, 10 runs (250 atoms): 617 to 1,292 s each on 16 vCPUs (AMD EPYC, Intel Xeon).", "r²SCAN relaxation of the stack in our DFT code, 10 runs (250 atoms): 325 to 581 s each on 16 vCPUs (AMD EPYC, Intel Xeon)."]}